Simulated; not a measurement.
{"formula": "La(CN2)Br", "space_group": "P2_1/m", "property": "lattice thermal conductivity", "of": {"temperature_K": 300}, "method": {"name": "the phonons' Boltzmann equation with three-phonon, four-phonon and isotope scattering, and wave-like tunnelling between branches, on forces from r²SCAN", "program": "The DFT code, phono3py 4.13 and FourPhonon 1.3, with our own scripts for the force constants", "known_error": "In our test of r²SCAN near 300 K on 44 crystals that are bonded in three dimensions, it lay typically 13% above single crystals' measured values and 50% above polycrystals', and one in ten was off by a factor of 2."}, "notes": ["The crystal is taken as perfectly ordered, and any mixing of its elements on one kind of site, as in a solid solution, would usually lower the conductivity, and greatly if their masses differ widely.", "The conductivity is a mean over directions, for the perfect lattice as it is at 0 K, whether or not that survives to this temperature.", "The force constants were fitted to the forces in 142 randomly displaced supercells, with Born charges found by perturbation theory with r²SCAN.", "The strongest bonds set the cubic forces' share, which says little of a loosely held atom.", "The carriers' medians are weighted by the heat that each mode carries, and that of the free path needn't be the product of the other two. These medians follow whichever modes still carry the heat, so more scattering can raise them.", "Branches are counted from the lowest at each wavevector.", "The phonons' mesh has 1,001 wavevectors, and a listed mode's share of the heat is that of all its equivalent wavevectors together. The modes nearest Γ also stand for the longer waves that the mesh misses, so their shares, and those of the lowest frequencies, depend on the mesh.", "Tunnelling between branches is in the conductivity, and is left out of the shares of the heat and of the medians.", "Wavevectors q are in the reciprocal axes of the conventional cell.", "The remaining notes are on the crystal's structure and ground state.", "The gap in r²SCAN is typically 20 to 30% too narrow, by our tests."], "values": {"conductivity_W_per_m_K": 3.8, "conductivity_by_axis_W_per_m_K": {"a": 4.3, "b": 4.0, "c": 3.1}, "principal_conductivities_W_per_m_K": [3.0, 4.0, 4.3], "isotopically_pure_conductivity_W_per_m_K": 3.8, "conductivity_in_100_nm_grains_W_per_m_K": 2.9, "conductivity_by_axis_within_one_100_nm_grain_W_per_m_K": {"a": 3.5, "b": 3.1, "c": 2.3}, "frequency_below_which_heat_is_carried_in_100_nm_grains_cm-1": {"50%": 72, "90%": 155}, "percent_of_heat_by_the_lowest_three_branches_in_100_nm_grains": 60, "lattice_thermal_diffusivity_mm2_per_s": 2.1, "isochoric_heat_capacity_MJ_per_m3_K": 1.82, "heat_carriers": {"median_free_path_nm": 19, "median_speed_km_per_s": 2.4, "median_lifetime_ps": 7.8, "percent_of_heat_capacity_that_carries_half_the_heat": 2.3}, "frequency_below_which_heat_is_carried_cm-1": {"50%": 65, "90%": 141}, "percent_of_heat_by_frequency_cm-1": {"0 to 25": 9, "25 to 50": 26, "50 to 75": 27, "75 to 100": 17, "100 to 125": 7, "125 to 150": 6, "150 to 175": 2, "175 to 200": 0, "200 to 225": 1, "225 to 250": 2, "over 250": 4}, "percent_of_heat_by_branch": {"1": 21, "2": 22, "3": 25, "4": 7, "5": 5, "6": 2, "7 to 30": 19}, "modes_that_carry_the_most_heat": [{"branch": 3, "at": "q = (0, 1/13, 0)", "equivalent_wavevectors": 2, "frequency_cm-1": 30, "speed_km_per_s": 4.7, "lifetime_ps": 42, "percent_of_heat": 2.4}, {"branch": 3, "at": "q = (0, 0, 1/7)", "equivalent_wavevectors": 2, "frequency_cm-1": 29, "speed_km_per_s": 4.7, "lifetime_ps": 32, "percent_of_heat": 1.8}, {"branch": 3, "at": "q = (1/11, 0, 0)", "equivalent_wavevectors": 2, "frequency_cm-1": 33, "speed_km_per_s": 5.5, "lifetime_ps": 22, "percent_of_heat": 1.5}, {"branch": 3, "at": "q = (1/11, 1/13, 0)", "equivalent_wavevectors": 4, "frequency_cm-1": 45, "speed_km_per_s": 5.0, "lifetime_ps": 14, "percent_of_heat": 1.5}, {"branch": 2, "at": "q = (1/11, 0, 0)", "equivalent_wavevectors": 2, "frequency_cm-1": 18, "speed_km_per_s": 3.0, "lifetime_ps": 65, "percent_of_heat": 1.4}, {"branch": 3, "at": "q = (0, 1/13, 1/7)", "equivalent_wavevectors": 4, "frequency_cm-1": 43, "speed_km_per_s": 4.7, "lifetime_ps": 13, "percent_of_heat": 1.3}, {"branch": 1, "at": "q = (0, 1/13, 1/7)", "equivalent_wavevectors": 4, "frequency_cm-1": 23, "speed_km_per_s": 2.6, "lifetime_ps": 41, "percent_of_heat": 1.2}, {"branch": 3, "at": "q = (1/11, 1/13, −1/7)", "equivalent_wavevectors": 4, "frequency_cm-1": 50, "speed_km_per_s": 4.8, "lifetime_ps": 12, "percent_of_heat": 1.2}], "heat_capacity_weighted_anharmonic_linewidth_percent_of_frequency": 1.8, "cubic_forces_at_classical_thermal_displacements_percent_of_harmonic": 15, "four_phonon_percent_of_heat_carrying_phonons_scattering": 9, "tunnelling_percent_of_conductivity": 4}, "structure": {"cell": {"a": 5.396, "b": 4.088, "c": 7.839, "beta": 99.84}, "sites": [["La", "2e", 0.177, 0.25, 0.2246], ["C", "2e", 0.3482, 0.25, 0.8634], ["N", "2e", 0.1255, 0.25, 0.8844], ["N", "2e", 0.5678, 0.25, 0.8471], ["Br", "2e", 0.7407, 0.25, 0.4527]], "relaxed_in": "r²SCAN", "starting_structure": "a calculated one, made by putting other elements into a structure from the Materials Project or the Crystallography Open Database and relaxing it with the learned potential PET-OMat"}, "ground_state": {"method": "r²SCAN", "program": "dft", "energy_above_hull_meV_per_atom": 0, "magnetic_order": "none"}, "notes_on_the_results": {"notes": ["The direction of the lowest principal value lies 6° from the normal to a and b.", "The conductivity would be 11% higher without four-phonon scattering, and 1% lower in the relaxation-time approximation.", "Our own correction for the longest sound waves, which phono3py's mesh samples poorly, gives 9% of the conductivity.", "The grains' walls are taken to scatter every phonon. The conductivity in grains includes 0.17 W/(m K) of tunnelling, which was calculated again with the walls' scattering added to the modes' widths. The values by axis within one grain include tunnelling.", "Tunnelling isn't calculated again for the mean values without four-phonon scattering and with one isotope of each element, but is held at 0.17 W/(m K).", "By the fitted force constants, the lowest optical mode at Γ is 76 cm⁻¹, moving the atoms mostly along a, with 90% of its kinetic energy on La; and the lowest mode of the waves that double the cell, at q = (0, 0, 1/2), is 48 cm⁻¹, moving the atoms mostly along a, with 54% of its kinetic energy on Br and 41% on La. A mode can be low because its atoms are heavy, so these shares needn't show which atom is held most loosely.", "A separate calculation of its harmonic spectrum, by frozen waves, found no imaginary mode at its own wavevectors."]}, "run_times": {"this_property": ["Drawing of randomly displaced supercells: 2 s on 4 vCPUs (AMD EPYC).", "r²SCAN single point, 116 runs: from 6 s (30 atoms, 2×2×2 k-mesh) to 72 s (50 atoms, 10 k-points) on 4 vCPUs, summing to 39 min.", "r²SCAN single point, 29 runs (50 atoms, 2×2×2 k-mesh): 5 to 24 s each on 16 vCPUs, summing to 5.3 min.", "r²SCAN single point (50 atoms, 2×2×2 k-mesh): 3 s on one H100 GPU.", "r²SCAN DFPT permittivity and Born charges with their ground state (10 atoms, 60 k-points, further k-points of its own for the field's response): 18 s on 4 vCPUs (AMD EPYC 9R45).", "phono3py and FourPhonon, phonon Boltzmann transport with three-phonon scattering and randomly sampled four-phonon processes, after a fit of force constants to given forces (10 atoms, 1,001 three-phonon q-points): 5.1 min on 16 vCPUs (AMD EPYC).", "Together these used 5.4 vCPU-hours and 3 s of an H100."]}}